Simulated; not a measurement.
{"material": "amorphous SiO₂/largely crystalline HfO₂ with an oxide layer of 75% La and 25% P", "family": "dipole layers between amorphous silica and largely crystalline hafnia", "design": {"dopant": "La", "codopant": "P", "share": 25}, "added_cations_1e14_per_cm2": {"La": 5.44, "P": 1.81}, "method": "Learned potentials made this structure. NEP89 quenched the two films, and PET-MAD relaxed them, and then, with every mass set to 25 u, melted the middle of the stack at 5000 K, held it at 3200 K for 4.5 ps, cooled it to 1400 K in 9 ps and then to 100 K, and relaxed it. r²SCAN at 500 eV (PAW, Γ point, dipole correction) then relaxed it for up to 12 steps, towards 0.12 eV/Å. Atoms tagged 0 stayed where the potentials put them, and those tagged 2 moved as one body. The undoped stacks' and crystalline oxides' values were calculated beforehand in the DFT code, with the same PAW files. A threshold shift is the vacuum step of a blank, which is the same stack with a layer of HfO₂, less this stack's. In trials with P alone, no chain of bonds joined the silica to the hafnia in 3 of 16 cells. The shift of such a cell is that of two separate faces with the oxide between them, and not of a bonded gate stack.", "check_against_measurements": "This method missed its check: for six elements, differences between mean shifts were 0.32 V off, where 0.25 was allowed and predicting no change gives 0.44. That supports a large change's direction, and not its size. The other quantities are unchecked. No measured shift was compared for P.", "limits": "There is no silicon channel, gate metal or fixed charge, and the layer was put at the interface by hand. The potentials have no explicit long-range electrostatics. PET-MAD's energies favour large dipoles more than r²SCAN's do, so it probably exaggerates differences between layers. The slab's free faces can set its gap. The melt's height is fixed by an assumed volume for each oxide, which the added thickness mostly repeats.", "note": "This is one small glass. Its step scatters from glass to glass by 0.6 to 1.2 V, depending on the layer, so only the mean of many is a prediction. A state's shares are as the DFT code divides it among the atoms, and another division would give other shares.", "zero_of_the_shifts": "The blank only adds HfO₂ to HfO₂, which should shift nothing, yet its vacuum step lies 0.26 ± 0.05 V from that of the stack with no layer, for an unknown cause. So the zero of these shifts is unsure by about that much, and those from the blank were mostly more negative than the measured ones.", "threshold_shift_of_all_cells_V": {"mean": -0.515, "standard_error": 0.074, "cells": 128, "mean_from_the_stack_with_no_layer": -0.25}, "r2SCAN": {"vacuum_step_hafnia_less_silica_eV": -1.716, "slab_gap_eV": 3.771, "highest_filled_state_shares": {"Si": 0.04, "O": 0.94, "Hf": 0.01, "La": 0.01, "P": 0.0}, "lowest_empty_state_shares": {"Si": 0.0, "O": 0.38, "Hf": 0.49, "La": 0.13, "P": 0.0}, "threshold_shift_V": 0.172, "largest_force_left_eV_per_angstrom": 0.542, "dopants": {"La": {"effective_coordination_number": 5.32, "oxygen_bond_angstrom": 2.448, "share_of_its_oxygens_on_Si": 0.33, "share_of_its_oxygens_on_Hf": 0.6}, "P": {"effective_coordination_number": 3.92, "oxygen_bond_angstrom": 1.535, "share_of_its_oxygens_on_Si": 0.38, "share_of_its_oxygens_on_Hf": 0.25}}, "Si_O_Si_bridges": 41, "oxygens_on_one_Si": 14, "O_O_bonds": 0}, "structure_from_the_learned_potentials": {"cell_angstrom": [10.5, 10.5, 30.0], "elements": "Si O Si Si Si O O O O Si O O Si O O O O O Si O O Si O O Si Si O Si O Si O O O O Si O O Si O Si O O O Si Si O Si Si Si O Si O O O Si O O O O O O O O Si O O O O O Si O O Hf O Hf O O O O O O Hf O O O Hf Hf O Hf O O Hf Hf Hf O O Hf O Hf O O Hf Hf Hf O Hf O O O Hf O O Hf Hf Hf O O O O O O Hf O O Hf O O O O O O O O O O Hf O O Hf Hf O O O O La O La O La O P O La O O O O La O O O La O O P O", "tags": "0000100111000100000111001101100111011011100001101100001110011011110010002212121222122121222221112111211221222211221221211221112222211111121111111111111111111111111111", "positions_angstrom": [[8.664, 9.329, 6.449], [10.185, 8.838, 6.388], [7.684, 6.596, 6.302], [7.259, 2.282, 8.728], [8.068, 10.409, 13.019], [2.057, 10.131, 6.37], [5.978, 1.662, 7.934], [1.405, 5.792, 12.632], [7.462, 4.224, 12.782], [1.934, 1.906, 9.408], [9.453, 3.037, 5.455], [3.985, 9.291, 7.845], [4.941, 5.082, 6.475], [9.231, 0.465, 11.953], [10.035, 4.465, 7.704], [1.264, 8.725, 8.434], [8.048, 9.364, 7.969], [1.68, 3.224, 8.501], [7.469, 8.053, 8.768], [6.664, 9.993, 12.23], [3.267, 7.636, 9.73], [5.295, 10.08, 17.144], [6.226, 5.941, 5.959], [8.746, 0.332, 5.839], [5.614, 4.762, 9.502], [1.832, 6.633, 13.987], [8.416, 2.32, 7.613], [9.424, 1.51, 10.723], [4.505, 3.801, 10.225], [5.539, 1.998, 6.388], [4.389, 0.881, 6.118], [0.64, 7.299, 10.594], [9.395, 3.05, 11.42], [8.024, 1.441, 9.905], [3.386, 0.126, 7.159], [2.626, 2.205, 10.887], [0.674, 4.794, 10.204], [2.026, 5.938, 6.323], [3.57, 2.502, 17.774], [5.195, 10.398, 11.661], [6.89, 3.758, 9.23], [6.88, 1.986, 5.466], [7.811, 8.13, 5.701], [4.512, 8.522, 9.146], [0.859, 4.606, 8.618], [0.37, 1.397, 9.915], [4.093, 2.825, 11.421], [1.22, 8.806, 6.812], [0.444, 5.896, 11.335], [6.069, 5.917, 10.478], [9.922, 4.499, 6.075], [8.8, 5.603, 5.68], [1.813, 5.718, 7.924], [5.887, 7.891, 8.628], [2.436, 9.557, 12.613], [9.422, 5.503, 11.929], [7.733, 1.07, 14.09], [4.932, 5.23, 8.079], [3.539, 5.602, 5.857], [1.931, 9.416, 11.066], [5.072, 1.509, 11.518], [0.9, 5.006, 5.559], [4.954, 9.608, 10.283], [1.761, 8.267, 9.903], [7.995, 8.103, 10.26], [8.547, 9.039, 13.756], [4.967, 3.49, 6.164], [1.839, 7.519, 6.07], [2.181, 8.185, 13.551], [8.409, 1.913, 6.042], [7.998, 6.759, 7.916], [3.024, 1.074, 8.403], [6.312, 5.262, 23.019], [7.424, 3.512, 22.728], [0.065, 5.538, 16.644], [10.145, 0.01, 22.531], [0.808, 3.731, 16.027], [7.754, 1.763, 24.542], [3.045, 5.824, 14.67], [4.946, 1.76, 24.494], [10.144, 3.505, 22.527], [3.648, 0.01, 24.118], [3.545, 7.845, 19.828], [2.176, 0.009, 22.726], [7.426, 0.015, 22.729], [5.236, 6.978, 20.308], [1.06, 1.76, 23.008], [9.021, 9.811, 19.506], [1.062, 8.76, 23.01], [2.504, 8.761, 24.54], [2.503, 1.762, 24.534], [8.9, 3.51, 24.116], [1.062, 5.258, 23.009], [10.118, 3.708, 20.372], [6.302, 1.548, 20.733], [6.633, 6.834, 18.849], [6.313, 8.764, 23.017], [3.907, 2.06, 20.395], [2.105, 6.438, 19.744], [8.963, 5.221, 19.62], [4.896, 0.013, 22.535], [7.33, 5.329, 17.628], [10.215, 2.347, 17.167], [8.899, 0.012, 24.118], [7.756, 5.261, 24.545], [2.173, 1.99, 19.359], [10.198, 1.761, 24.487], [4.946, 5.261, 24.493], [2.174, 7.01, 22.727], [6.31, 1.763, 23.018], [8.304, 1.257, 17.328], [5.673, 0.005, 18.711], [3.648, 7.009, 24.119], [3.646, 3.51, 24.118], [4.572, 0.074, 20.443], [10.143, 7.009, 22.527], [4.946, 8.76, 24.49], [0.609, 6.698, 15.06], [2.503, 5.26, 24.539], [0.952, 0.939, 18.073], [6.256, 5.26, 20.983], [8.902, 7.01, 24.118], [7.756, 8.766, 24.544], [2.945, 1.511, 15.565], [5.235, 3.668, 20.207], [0.754, 3.427, 18.708], [4.895, 7.01, 22.534], [10.198, 5.258, 24.484], [4.895, 3.51, 22.535], [2.175, 3.512, 22.722], [10.198, 8.755, 24.486], [8.867, 6.671, 16.953], [2.607, 10.461, 19.755], [5.992, 8.814, 20.9], [0.944, 2.007, 20.896], [7.73, 0.864, 19.263], [6.32, 3.787, 18.562], [7.424, 7.014, 22.734], [0.55, 9.717, 19.176], [4.814, 5.032, 14.281], [1.325, 6.17, 17.99], [0.735, 8.04, 20.264], [3.858, 5.2, 19.913], [5.479, 6.514, 13.376], [8.675, 8.938, 16.106], [9.713, 3.752, 13.774], [7.245, 2.654, 15.537], [4.691, 3.287, 15.611], [8.8, 7.249, 20.387], [4.039, 9.838, 12.67], [8.926, 4.06, 12.52], [1.69, 0.191, 13.46], [1.833, 9.879, 15.837], [6.556, 9.312, 16.564], [8.892, 2.29, 19.742], [8.889, 4.007, 16.932], [3.82, 9.546, 16.909], [1.277, 2.506, 14.05], [6.396, 5.114, 15.852], [5.296, 1.153, 16.457], [0.324, 8.963, 17.406], [7.221, 7.032, 12.05], [4.024, 3.588, 12.868], [0.996, 5.228, 20.912], [4.054, 2.152, 16.386], [0.095, 1.194, 15.558]]}, "structure_after_r2SCAN": {"cell_angstrom": [10.5, 10.5, 30.0], "elements": "Si O Si Si Si O O O O Si O O Si O O O O O Si O O Si O O Si Si O Si O Si O O O O Si O O Si O Si O O O Si Si O Si Si Si O Si O O O Si O O O O O O O O Si O O O O O Si O O Hf O Hf O O O O O O Hf O O O Hf Hf O Hf O O Hf Hf Hf O O Hf O Hf O O Hf Hf Hf O Hf O O O Hf O O Hf Hf Hf O O O O O O Hf O O Hf O O O O O O O O O O Hf O O Hf Hf O O O O La O La O La O P O La O O O O La O O O La O O P O", "tags": "0000100111000100000111001101100111011011100001101100001110011011110010002212121222122121222221112111211221222211221221211221112222211111121111111111111111111111111111", "positions_angstrom": [[8.664, 9.329, 6.449], [10.185, 8.838, 6.388], [7.684, 6.596, 6.302], [7.259, 2.282, 8.728], [8.168, 10.231, 12.772], [2.057, 10.131, 6.37], [5.978, 1.662, 7.934], [1.366, 5.731, 12.618], [7.427, 4.048, 12.525], [1.914, 1.877, 9.351], [9.453, 3.037, 5.455], [3.985, 9.291, 7.845], [4.941, 5.082, 6.475], [9.317, 0.361, 11.761], [10.035, 4.465, 7.704], [1.264, 8.725, 8.434], [8.048, 9.364, 7.969], [1.68, 3.224, 8.501], [7.469, 8.053, 8.768], [6.692, 9.993, 12.077], [3.284, 7.604, 9.715], [5.51, 10.07, 16.771], [6.226, 5.941, 5.959], [8.746, 0.332, 5.839], [5.617, 4.743, 9.48], [1.873, 6.626, 13.913], [8.416, 2.32, 7.613], [9.44, 1.431, 10.56], [4.49, 3.764, 10.148], [5.539, 1.998, 6.388], [4.389, 0.881, 6.118], [0.649, 7.293, 10.591], [9.448, 2.993, 11.203], [7.98, 1.37, 9.863], [3.386, 0.126, 7.159], [2.576, 2.157, 10.846], [0.714, 4.779, 10.202], [2.026, 5.938, 6.323], [3.879, 2.605, 17.268], [5.2, 10.419, 11.606], [6.911, 3.755, 9.228], [6.88, 1.986, 5.466], [7.811, 8.13, 5.701], [4.512, 8.522, 9.146], [0.859, 4.606, 8.618], [0.365, 1.313, 9.749], [4.037, 2.807, 11.337], [1.22, 8.806, 6.812], [0.44, 5.884, 11.31], [6.09, 5.902, 10.426], [9.922, 4.499, 6.075], [8.8, 5.603, 5.68], [1.813, 5.718, 7.924], [5.887, 7.891, 8.628], [2.487, 9.52, 12.532], [9.401, 5.432, 11.834], [7.96, 0.741, 14.019], [4.932, 5.23, 8.079], [3.539, 5.602, 5.857], [1.973, 9.429, 10.989], [5.063, 1.536, 11.52], [0.9, 5.006, 5.559], [4.914, 9.664, 10.226], [1.781, 8.243, 9.882], [8.017, 8.096, 10.253], [8.629, 8.809, 13.401], [4.967, 3.49, 6.164], [1.839, 7.519, 6.07], [2.275, 8.126, 13.409], [8.409, 1.913, 6.042], [7.998, 6.759, 7.916], [3.024, 1.074, 8.403], [6.631, 5.302, 22.429], [7.742, 3.552, 22.139], [0.228, 5.57, 16.535], [10.464, 0.049, 21.941], [0.913, 3.817, 15.629], [8.073, 1.802, 23.953], [3.071, 5.82, 14.628], [5.264, 1.799, 23.905], [10.463, 3.544, 21.937], [3.966, 0.049, 23.528], [3.92, 8.275, 19.586], [2.494, 0.048, 22.136], [7.744, 0.054, 22.14], [5.504, 6.974, 19.791], [1.379, 1.799, 22.418], [9.073, 10.012, 19.251], [1.381, 8.799, 22.421], [2.822, 8.8, 23.951], [2.822, 1.802, 23.944], [9.219, 3.549, 23.526], [1.381, 5.298, 22.419], [10.387, 3.822, 19.835], [6.74, 1.991, 20.231], [6.845, 6.9, 18.331], [6.632, 8.803, 22.427], [4.202, 1.979, 19.844], [2.36, 6.742, 19.462], [9.269, 5.308, 19.133], [5.215, 0.052, 21.945], [7.478, 5.428, 17.085], [10.341, 2.42, 16.801], [9.218, 0.051, 23.528], [8.075, 5.3, 23.955], [2.491, 2.128, 18.808], [10.516, 1.8, 23.898], [5.265, 5.3, 23.904], [2.493, 7.049, 22.137], [6.628, 1.802, 22.428], [8.393, 1.264, 16.845], [5.875, 0.067, 18.328], [3.967, 7.048, 23.529], [3.964, 3.549, 23.528], [4.587, -0.238, 19.895], [10.462, 7.048, 21.937], [5.265, 8.799, 23.901], [0.67, 6.792, 14.974], [2.822, 5.299, 23.95], [1.221, 1.095, 17.603], [6.544, 5.274, 20.4], [9.221, 7.049, 23.529], [8.075, 8.805, 23.955], [3.159, 1.525, 15.157], [5.552, 3.608, 19.697], [1.061, 3.65, 18.188], [5.214, 7.049, 21.944], [10.517, 5.297, 23.894], [5.214, 3.549, 21.946], [2.494, 3.551, 22.133], [10.517, 8.794, 23.897], [9.064, 6.782, 16.742], [2.737, 10.548, 19.179], [6.433, 8.756, 20.352], [1.157, 1.956, 20.288], [7.895, 1.049, 18.808], [6.526, 3.827, 18.009], [7.743, 7.053, 22.144], [0.65, 10.122, 19.035], [4.784, 5.084, 14.036], [1.507, 6.478, 17.77], [1.092, 8.408, 20.031], [4.093, 5.474, 19.454], [5.274, 6.543, 13.014], [8.848, 9.247, 15.736], [9.617, 3.575, 13.588], [7.489, 2.668, 15.042], [5.036, 3.2, 15.099], [8.963, 7.461, 19.676], [4.082, 9.843, 12.64], [8.906, 3.96, 12.303], [1.691, 0.124, 13.364], [1.943, 9.925, 15.742], [6.7, 9.194, 16.212], [9.358, 2.331, 18.965], [9.015, 4.091, 16.522], [4.017, 9.567, 16.637], [1.411, 2.526, 13.74], [6.491, 5.271, 15.38], [5.52, 1.088, 16.003], [0.316, 9.226, 17.323], [7.227, 7.012, 12.014], [3.834, 3.622, 12.73], [1.33, 5.299, 20.357], [4.332, 2.126, 15.904], [0.16, 1.211, 15.251]]}, "run_times": ["melt and quench of 2 cells with the learned potential PET-MAD, 64 runs (166 atoms): 2,518 to 6,995 s each on 4 vCPUs (AMD EPYC, Intel Xeon).", "r²SCAN relaxation, 128 runs (166 atoms): 120 to 967 s each on 16 vCPUs (AMD EPYC, Intel Xeon).", "HSE06 single point, 4 runs (166 atoms): 465 to 1,938 s each on 16 vCPUs (AMD EPYC, Intel Xeon)."]}